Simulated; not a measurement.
{"formula": "Ca2Au6Al3", "space_group": "R-3c", "property": "orbital make-up of the electronic states", "method": {"name": "r²SCAN, with Löwdin's projections of the states", "program": "our DFT code", "known_error": "In our tests on 61 crystals, our DFT code and VASP agreed within 0.05 eV on a centre and 1 point on a share nine times in ten, but another choice of orbitals often changes a share by 10 to 60% of itself, and typically moves a centre by 0.1 eV, or by 0.3 for an early metal's d and 0.7 for a metal's p."}, "notes": ["Our DFT code projects the states on free atoms' orbitals, made orthogonal by Löwdin's method, and our own script averages over energy, so counts and shares are approximate.", "A shell's centre is the mean energy of the middle 80% of its filled states, over all its element's atoms, and its marks are the means around their 10% and 90% points. Its count includes its share of the bonds, so a formally empty shell has one too.", "Energies are from the Fermi level, and states are counted down to −12 eV, or −17 for Al 3p. A shell may have gaps between its marks, so its centre is a mean and needn't be a level. Weight in a distant band can pull a mark far out, and the centre too.", "Densities of states are of both spins, and are converged to about 5%, except beside narrow peaks and in dips. Those at the Fermi level are averaged over about 0.1 eV, so beside a steep edge they take in its tail.", "The rest of the states lies in shells that aren't named, such as most elements' outer s, or in no orbital, as between the atoms. Most metals' empty p shells aren't projected on, so their neighbours' counts and shares take in part of that weight.", "The empty d shell of Ca is projected on for the shares, and not for the counts.", "The d shell of Ca is wide enough to take in part of the neighbours' states, so its weight at the Fermi level can be too high.", "These states are calculated without spin–orbit coupling, which would split Au 5d."], "values": {"filled_shells": {"Au 5d": {"electrons_per_atom": 9.7, "centre_eV": -5.03, "lower_mark_eV": -6.4, "upper_mark_eV": -3.5}, "Al 3p": {"electrons_per_atom": 2.7, "centre_eV": -3.66, "lower_mark_eV": -7.5, "upper_mark_eV": -0.4}}, "states_at_the_fermi_level_per_eV_per_atom": 0.36, "mean_states_per_eV_per_atom_in_ranges_from_the_fermi_level": {"−1.5 to 0 eV": 0.34, "−0.3 to 0 eV": 0.38, "0 to 0.3 eV": 0.3, "0 to 1.5 eV": 0.34}, "shares_at_the_fermi_level_percent": {"Al 3p": 41, "Ca 3d": 17, "Au 5d": 12, "the rest": 30}, "states_at_the_fermi_level_per_eV_per_atom_of_its_element": {"Ca 3d": 0.33, "Au 5d": 0.079, "Al 3p": 0.55}}, "structure": {"cell": {"a": 8.273, "c": 21.89}, "sites": [["Ca", "12c", 0, 0, 0.0884], ["Au", "36f", 0.0191, 0.3726, 0.3497], ["Al", "18e", 0.2002, 0, 0.25]], "relaxed_in": "r²SCAN", "starting_structure": "a calculated one from the Open Quantum Materials Database"}, "ground_state": {"method": "r²SCAN", "program": "our DFT code", "energy_above_hull_meV_per_atom": 0, "magnetic_order": "none"}, "notes_on_the_results": {"notes": ["Within 1.5 eV of the Fermi level the density of states, per eV and atom and averaged over about 0.1 eV, is highest (0.47) at +0.95 eV. Within 1.5 eV of the Fermi level it is lowest (0.24) at the upper end of that range."]}, "run_times": {"this_property": ["Our DFT code, r²SCAN single point with density of states, 2 runs (22 atoms, 5×5×5 k-mesh, 10×10×10 k-mesh for the density of states): 1.7 to 2.5 min each on 16 vCPUs (Intel Xeon).", "Of these, the runs added for the analysis of the shells (methods run: r²SCAN) used 39 vCPU-minutes.", "Of these, the runs added for the analysis of the Fermi level (methods run: r²SCAN) used 27 vCPU-minutes.", "A calculation may also rest on runs that weren't added for it."]}}